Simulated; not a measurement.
{"formula": "SiC", "crystal": "4H-SiC", "space_group": "P6_3mc", "property": "how much a point defect lowers the lattice thermal conductivity", "of": {"defect": "Zr on Si's site", "site": "2a (0, 0, 0)", "charge": 0, "unpaired_electrons": 0, "guest's_distance_from_that_site_in_r²SCAN_Å": 0.07, "masses_amu": {"Zr": 91.2, "Si": 28.1}, "1e20_per_cm3_as_percent_of_the_atoms": 0.1}, "series": ["Defects on Si's site in 4H-SiC, at a charge of 0, as scatterers of heat", "Zr on Si's site in 4H-SiC, at each charge, as a scatterer of heat", "Zr on Si's site in different crystals, at a charge of 0, as a scatterer of heat"], "method": {"programs": "VASP 6.6.1 for the forces, phono3py 4.13 for three-phonon scattering and the Boltzmann equation, FourPhonon 1.3 for four-phonon scattering, and our own scripts for the sum over the three lowest branches, isotope scattering (by Tamura's formula), relaxations, force constants and T-matrix", "steps": ["The defect's spin and starting structure were taken from a separate search of ours in VASP, among several structures. By that search's energies in r²SCAN, set against HSE06's band edges, this is its stable charge for Fermi levels from 0 to 3.14 eV above the valence-band top, in a gap of 3.14 eV.", "It was relaxed in r²SCAN in supercells of 72 and 256 sites, and from r²SCAN's structure in HSE06 and in PBEsol in 72, each at that method's own lattice constants. Since one k-point can distort a defect in the small supercell, r²SCAN relaxed it there with 3 symmetric ones, and the force that one alone then leaves was taken out of the other two methods' relaxations. Its distances and stretching constants are given for the large supercell in r²SCAN, and for the small one in the other two.", "In each of those, force constants were calculated for the guest and its first neighbours, and for any far-moved or spin-bearing atoms and their neighbours, by moves of ±0.02 Å, with symmetry used for equivalent atoms. In r²SCAN's small supercell that was done for the nearest 18 atoms, out to about the second neighbours, and every method takes the outer ones' part from there. HSE06 and PBEsol take the change from the small supercell to the large one from r²SCAN. Further out, to about 8 Å, the change in the force constants comes from the defect's strain and the pure crystal's third-order constants.", "Each phonon's rate of scattering is the T-matrix's, which holds to all orders for one defect in an endless crystal (after Mingo and others, 2010). It's averaged over the defect's orientations, multiplied by the concentration, and added to the phonon's other rates. A rate that is given for a frequency is a weighted mean over the phonons within about 12% of it, each scaled to it as the fourth power (or within about 20% and as the square, for the pure crystal's). So near a sharp resonance it can be far from the rate at that very frequency. Mass and bonds interfere, so their separate parts don't add up to the whole. A resonance here is a frequency at which one scattering channel's phase shift rises through an odd multiple of π/2, where that channel scatters as strongly as it can. It may be sharp or very broad, and is counted only if the shift goes on by at least 0.1π before it falls back. The shifts are found with the crystal's spectrum smoothed over about 0.2% of its highest frequency, so a resonance that needs a sharper feature of that spectrum, such as a flat band's edge, isn't counted. In 200 tests on coarser grids of frequencies and wavevectors, 96% gave the same result within 3%. In the others the lowest resonance moved by up to 60%, or was found on only one grid.", "The pure crystal was relaxed in each method, at 0 K and with no thermal expansion. HSE06's was relaxed in r²SCAN with the hybrid's change in the forces and stress added, as found in a supercell of 72 atoms.", "Its harmonic force constants come from moving each atom by ±0.02 Å, in r²SCAN in a supercell of 256 atoms. HSE06's and PBEsol's are those, plus the method's own difference from r²SCAN in 72 atoms. Each supercell has one k-point, away from Γ, and a cutoff of 420 eV. The dipoles' long-range part has VASP's Born charges in PBEsol, and the electronic permittivity in r²SCAN from our DFT code. It's multiplied by 1.02 in HSE06 and 0.92 in PBEsol, as fitted to their distant force constants.", "Its third- and fourth-order constants were fitted to the forces in small, randomly shaken supercells, in r²SCAN and in PBEsol. HSE06 has no fit of its own. It takes r²SCAN's, with the third order multiplied by 1.03, the ratio of the two methods' cubic forces in one shaken supercell.", "The conductivity is the lattice's alone, with three-phonon, four-phonon and natural isotope scattering, and is a mean over directions unless one is named. Relaxation times were summed over a mesh of 3,703 wavevectors, except in the three lowest branches, which our own script summed over 6,000 distinct ones that crowd towards Γ. There the three- and four-phonon rates are interpolated, with the three-phonon ones near Γ calculated on meshes two and four times as fine. For longer waves than were calculated, both are taken to fall as the square of the frequency. What the full solution of the Boltzmann equation adds to the relaxation times' result was taken from a mesh of 1,125 wavevectors, and the tunnelling between branches was added."], "known_error": "This method missed our pass mark against measurements at 300 K. For 11 impurities that give few free carriers, r²SCAN's added thermal resistivity is typically off by a factor of 1.6, either way, where the mark was 1.5. The worst three are off by 2.5 to 3, and the conductivity itself typically by 22%. Of 21 pairs of their samples that differ clearly, 15 are in the right order. A twelfth impurity gave no result. The change in the force constants is cut off beyond the nearest atoms, in every method alike. Against r²SCAN's own forces for a frozen sound wave, on ten dopants, that put the bonds' part of the scattering off by about 10% in the middle of the acoustic band, and by a typical factor of 1.5 (2.7 at worst) at the lowest frequencies tested, either way. Against published calculations of 12 defects, r²SCAN's added resistivity is within 40% for nine. For three shallow dopants it's about two to four times smaller than theirs, which we haven't explained."}, "results": {"r²SCAN": {"mean_conductivity_at_300_K_W_per_m_K": {"pure": 412, "1e17 per cm³": 408, "1e18 per cm³": 380, "1e19 per cm³": 294, "1e20 per cm³": 156, "1e21 per cm³": 51.6}, "defects_per_cm3_that_lower_it_by": {"a tenth": 1.4e+18, "half": 4.5e+19}, "with_1e20_defects_per_cm3": {"fall_at_300_K_percent": 62, "added_thermal_resistivity_at_300_K_m_K_per_kW": 4.0, "conductivity_at_300_K_with_part_of_the_scattering_W_per_m_K": {"the change of mass alone": 185, "the change of the bonds alone": 218}, "other_conductivities_W_per_m_K": {"across c, at 300 K": {"pure": 438, "with_defects": 161}, "along c, at 300 K": {"pure": 360, "with_defects": 144}, "at 200 K": {"pure": 898, "with_defects": 237}, "at 400 K": {"pure": 260, "with_defects": 119}, "at 600 K": {"pure": 150, "with_defects": 83.3}, "with boundaries that limit free paths to 20 nm, at 300 K": {"pure": 32.1, "with_defects": 25.5}, "with boundaries that limit free paths to 100 nm, at 300 K": {"pure": 93.8, "with_defects": 53.2}, "with boundaries that limit free paths to 1000 nm, at 300 K": {"pure": 233, "with_defects": 84.9}}, "below_which_half_of_the_heat_is_carried_by_relaxation_times_at_300_K": {"frequency_THz": {"pure": 5.1}, "free_path_nm": {"pure": 700}}, "mean_scattering_rates_of_phonons_at_300_K_per_ns": {"2 THz": {"by_the_defects": 1.0, "by_their_mass_alone": 0.43, "by_their_bonds_alone": 0.33, "in_the_pure_crystal": 1.9}, "3 THz": {"by_the_defects": 11, "by_their_mass_alone": 2.9, "by_their_bonds_alone": 1.9, "in_the_pure_crystal": 6.6}, "4 THz": {"by_the_defects": 250, "by_their_mass_alone": 15, "by_their_bonds_alone": 7.7, "in_the_pure_crystal": 6.6}, "6 THz": {"by_the_defects": 150, "by_their_mass_alone": 290, "by_their_bonds_alone": 120, "in_the_pure_crystal": 22}, "8 THz": {"by_the_defects": 87, "by_their_mass_alone": 97, "by_their_bonds_alone": 140, "in_the_pure_crystal": 30}, "12 THz": {"by_the_defects": 71, "by_their_mass_alone": 59, "by_their_bonds_alone": 39, "in_the_pure_crystal": 100}}}, "lowest_resonance": {"frequency_THz": 4.2}, "the_guest's_neighbours": [{"to": "3 C", "distance_Å": 2.1, "stretching_constant_eV_per_Å2": 13.9}, {"to": "1 C", "distance_Å": 2.14, "stretching_constant_eV_per_Å2": 12.2}], "Si's_neighbours_in_the_pure_crystal": [{"to": "4 C", "distance_Å": 1.88, "stretching_constant_eV_per_Å2": 10.2}], "principal_stiffnesses_against_moving_that_atom_alone_eV_per_Å2": {"Zr": [22.5, 27.4, 27.4], "Si in the pure crystal": [25.7, 26.7, 26.7]}}, "HSE06": {"mean_conductivity_at_300_K_W_per_m_K": {"pure": 454, "1e17 per cm³": 448, "1e18 per cm³": 412, "1e19 per cm³": 313, "1e20 per cm³": 162, "1e21 per cm³": 52.5}, "defects_per_cm3_that_lower_it_by": {"a tenth": 1.1e+18, "half": 3.8e+19}, "with_1e20_defects_per_cm3": {"fall_at_300_K_percent": 64, "added_thermal_resistivity_at_300_K_m_K_per_kW": 4.0, "conductivity_at_300_K_with_part_of_the_scattering_W_per_m_K": {"the change of mass alone": 196, "the change of the bonds alone": 226}, "other_conductivities_W_per_m_K": {"across c, at 300 K": {"pure": 482, "with_defects": 168}, "along c, at 300 K": {"pure": 396, "with_defects": 149}, "at 200 K": {"pure": 973, "with_defects": 241}, "at 400 K": {"pure": 287, "with_defects": 125}, "at 600 K": {"pure": 165, "with_defects": 88.1}, "with boundaries that limit free paths to 20 nm, at 300 K": {"pure": 33.0, "with_defects": 26.2}, "with boundaries that limit free paths to 100 nm, at 300 K": {"pure": 98.2, "with_defects": 55.2}, "with boundaries that limit free paths to 1000 nm, at 300 K": {"pure": 251, "with_defects": 88.0}}, "below_which_half_of_the_heat_is_carried_by_relaxation_times_at_300_K": {"frequency_THz": {"pure": 5.1}, "free_path_nm": {"pure": 820}}, "mean_scattering_rates_of_phonons_at_300_K_per_ns": {"2 THz": {"by_the_defects": 1.1, "by_their_mass_alone": 0.43, "by_their_bonds_alone": 0.38, "in_the_pure_crystal": 1.8}, "3 THz": {"by_the_defects": 13, "by_their_mass_alone": 2.9, "by_their_bonds_alone": 2.2, "in_the_pure_crystal": 6.0}, "4 THz": {"by_the_defects": 320, "by_their_mass_alone": 15, "by_their_bonds_alone": 9.2, "in_the_pure_crystal": 5.9}, "6 THz": {"by_the_defects": 130, "by_their_mass_alone": 280, "by_their_bonds_alone": 150, "in_the_pure_crystal": 20}, "8 THz": {"by_the_defects": 87, "by_their_mass_alone": 95, "by_their_bonds_alone": 130, "in_the_pure_crystal": 30}, "12 THz": {"by_the_defects": 71, "by_their_mass_alone": 59, "by_their_bonds_alone": 39, "in_the_pure_crystal": 91}}}, "lowest_resonance": {"frequency_THz": 4.1}, "the_guest's_neighbours": [{"to": "3 C", "distance_Å": 2.09, "stretching_constant_eV_per_Å2": 14.7}, {"to": "1 C", "distance_Å": 2.13, "stretching_constant_eV_per_Å2": 12.5}], "Si's_neighbours_in_the_pure_crystal": [{"to": "4 C", "distance_Å": 1.88, "stretching_constant_eV_per_Å2": 10.7}], "principal_stiffnesses_against_moving_that_atom_alone_eV_per_Å2": {"Zr": [22.5, 27.8, 27.8], "Si in the pure crystal": [26.3, 27.4, 27.4]}}, "PBEsol": {"mean_conductivity_at_300_K_W_per_m_K": {"pure": 415, "1e17 per cm³": 409, "1e18 per cm³": 375, "1e19 per cm³": 284, "1e20 per cm³": 148, "1e21 per cm³": 49.3}, "defects_per_cm3_that_lower_it_by": {"a tenth": 1.1e+18, "half": 3.8e+19}, "with_1e20_defects_per_cm3": {"fall_at_300_K_percent": 64, "added_thermal_resistivity_at_300_K_m_K_per_kW": 4.3, "conductivity_at_300_K_with_part_of_the_scattering_W_per_m_K": {"the change of mass alone": 180, "the change of the bonds alone": 208}, "other_conductivities_W_per_m_K": {"across c, at 300 K": {"pure": 440, "with_defects": 154}, "along c, at 300 K": {"pure": 363, "with_defects": 137}, "at 200 K": {"pure": 888, "with_defects": 222}, "at 400 K": {"pure": 262, "with_defects": 114}, "at 600 K": {"pure": 151, "with_defects": 79.9}, "with boundaries that limit free paths to 20 nm, at 300 K": {"pure": 31.6, "with_defects": 25.1}, "with boundaries that limit free paths to 100 nm, at 300 K": {"pure": 92.0, "with_defects": 52.0}, "with boundaries that limit free paths to 1000 nm, at 300 K": {"pure": 230, "with_defects": 82.2}}, "below_which_half_of_the_heat_is_carried_by_relaxation_times_at_300_K": {"frequency_THz": {"pure": 4.9}, "free_path_nm": {"pure": 850}}, "mean_scattering_rates_of_phonons_at_300_K_per_ns": {"2 THz": {"by_the_defects": 1.3, "by_their_mass_alone": 0.5, "by_their_bonds_alone": 0.43, "in_the_pure_crystal": 2.2}, "3 THz": {"by_the_defects": 17, "by_their_mass_alone": 3.5, "by_their_bonds_alone": 2.6, "in_the_pure_crystal": 6.0}, "4 THz": {"by_the_defects": 390, "by_their_mass_alone": 20, "by_their_bonds_alone": 11, "in_the_pure_crystal": 5.8}, "6 THz": {"by_the_defects": 110, "by_their_mass_alone": 290, "by_their_bonds_alone": 170, "in_the_pure_crystal": 23}, "8 THz": {"by_the_defects": 85, "by_their_mass_alone": 78, "by_their_bonds_alone": 110, "in_the_pure_crystal": 35}, "12 THz": {"by_the_defects": 69, "by_their_mass_alone": 58, "by_their_bonds_alone": 35, "in_the_pure_crystal": 100}}}, "lowest_resonance": {"frequency_THz": 4.0}, "the_guest's_neighbours": [{"to": "3 C", "distance_Å": 2.09, "stretching_constant_eV_per_Å2": 14.0}, {"to": "1 C", "distance_Å": 2.13, "stretching_constant_eV_per_Å2": 12.1}], "Si's_neighbours_in_the_pure_crystal": [{"to": "4 C", "distance_Å": 1.89, "stretching_constant_eV_per_Å2": 10.3}], "principal_stiffnesses_against_moving_that_atom_alone_eV_per_Å2": {"Zr": [21.5, 26.1, 26.1], "Si in the pure crystal": [24.6, 25.6, 25.6]}}}, "agreement": "At 300 K, 1e20 of these defects per cm³ lower the mean conductivity by 62% in r²SCAN, 64% in HSE06 and 64% in PBEsol. So the methods agree closely on the added resistivity, whose largest value is 1.09 times the smallest. Beside that of the Si that it replaces, the guest's mean stiffness is 2% lower in r²SCAN, 4% lower in HSE06 and 3% lower in PBEsol. In every method the changes of mass and of the bonds scatter about equally. The lowest resonance is at 4.2 THz in r²SCAN, 4.1 THz in HSE06 and 4.0 THz in PBEsol.", "structure": {"host": {"cell_in_Å": {"r²SCAN": {"a": 3.076, "c": 10.071}, "HSE06": {"a": 3.069, "c": 10.048}, "PBEsol": {"a": 3.079, "c": 10.08}}, "sites_in_r²SCAN": [["Si", "2a", 0.0, 0.0, 0.0], ["Si", "2b", 0.3333, 0.6667, 0.25], ["C", "2a", 0.0, 0.0, 0.1874], ["C", "2b", 0.3333, 0.6667, 0.4381]], "starting_structure": "a calculated one from the Alexandria database"}, "the_guest's_place_in_r²SCAN_as_fractions_of_the_cell": [0.0, 0.0, 0.993], "nearby_atoms_in_r²SCAN_in_Å_from_the_guest_with_x_along_a_and_y_in_the_plane_of_a_and_b": [["Zr", 0.0, 0.0, 0.0], ["C", 1.74, 1.0, -0.64], ["C", -1.74, 1.0, -0.64], ["C", 0.0, -2.01, -0.64], ["C", 0.0, 0.0, 2.14], ["C", 0.0, 0.0, -3.03], ["Si", 1.59, 0.92, -2.48], ["Si", -1.59, 0.92, -2.48], ["Si", 0.0, -1.83, -2.48], ["Si", -1.57, 2.7, 0.06], ["Si", 1.55, -2.71, 0.06], ["Si", 3.12, 0.01, 0.06], ["Si", 1.57, 2.7, 0.06], ["Si", -3.12, 0.01, 0.06], ["Si", -1.55, -2.71, 0.06], ["Si", 0.0, 1.79, 2.62], ["Si", 1.55, -0.89, 2.62], ["Si", -1.55, -0.89, 2.62]]}, "notes": {"on all the methods": ["These values are for this defect alone, spread at random, with no clusters or precipitates. The higher concentrations may be far more than the crystal can dissolve.", "Spin–orbit coupling is left out.", "In r²SCAN, the added resistivity at 1e20 per cm³ changes by 3.6% without the finest mesh of wavevectors, by relaxation times, and by 2.3% if the second neighbours' own force constants come from the strain alone.", "In the small supercell, one k-point leaves a force of up to 0.31 eV/Å in r²SCAN on the structure that was relaxed with several. So the defect feels its periodic images strongly there, and the other methods' differences from r²SCAN are less sure.", "The pure crystal's own force constants and scattering rates were calculated once beforehand, in 392 core-hours, which the runs below leave out."], "on r²SCAN": ["Left free, it lost some of the symmetry of r²SCAN's structure in the small supercell, but gained only 1 meV by that. The single k-point lacks that symmetry too and is the likely cause, so it was relaxed again with the symmetry held, and that is the structure used."]}, "run_times": ["r²SCAN relaxation in VASP, 3 runs (72 to 256 atoms): 361 to 1,277 s each on 32 vCPUs (AMD EPYC, Intel Xeon).", "r²SCAN relaxation in VASP (72 atoms): 43 s on 16 vCPUs (Intel Xeon).", "r²SCAN force constants in VASP (72 atoms): 1,279 s on 16 vCPUs (AMD EPYC).", "the change in the force constants, and the supercell's stability, 4 runs: 1 to 2 s each on 4 vCPUs (AMD EPYC, Intel Xeon).", "r²SCAN force constants in VASP, 3 runs (256 atoms): 1,229 to 1,530 s each on 32 vCPUs (Intel Xeon).", "the T-matrix, and the Boltzmann equation in phono3py, 3 runs: 256 to 267 s each on 16 vCPUs (Intel Xeon).", "the scattering's phase shifts, for any resonances, 3 runs: 75 to 81 s each on 16 vCPUs (Intel Xeon).", "HSE06 relaxation in VASP (72 atoms): 240 s on 16 vCPUs (AMD EPYC).", "HSE06 force constants in VASP (72 atoms): 2,526 s on 16 vCPUs (AMD EPYC).", "PBEsol relaxation in VASP (72 atoms): 77 s on 16 vCPUs (AMD EPYC).", "PBEsol force constants in VASP (72 atoms): 310 s on 16 vCPUs (AMD EPYC)."]}